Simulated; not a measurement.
{"formula": "CdZn7Se8", "space_group": "F-43m", "property": "point defect", "of": {"defect": "Se on Cd's site"}, "method": {"name": "DD-RSH-CAM supercell at one k-point, with the atoms held where r²SCAN left them after a search in PBEsol, and corrected for its size", "program": "VASP 6.6.1, with our DFT code for the band gap and the permittivities, and pydefect 0.10.1 for the correction", "known_error": "This sort of defect wasn't checked systematically, but donors' levels deeper than 0.1 eV were 0.4 eV from measured ones on average, and anion vacancies' 0.2 eV."}, "notes": ["The remaining notes are on the crystal's structure and ground state.", "The gap in r²SCAN is typically 20 to 30% too narrow, by our tests."], "caution": "Some of these results are doubtful; see the notes after them.", "values": {"host_band_gap_eV": 2.83, "stable_charges": [2, 1, 0, -1, -2], "transition_levels": [{"charges": "+2/+1", "above_valence_band_eV": 0.54, "below_conduction_band_eV": 2.29}, {"charges": "+1/0", "above_valence_band_eV": 1.04, "below_conduction_band_eV": 1.78}, {"charges": "0/-1", "above_valence_band_eV": 2.31, "below_conduction_band_eV": 0.52}, {"charges": "-1/-2", "above_valence_band_eV": 2.34, "below_conduction_band_eV": 0.48}]}, "structure": {"cell": {"a": 11.452}, "sites": [["Cd", "4a", 0, 0, 0], ["Zn", "4b", 0.5, 0.5, 0.5], ["Zn", "24g", 0.0007, 0.25, 0.25], ["Se", "16e", 0.3749, 0.3749, 0.3749], ["Se", "16e", 0.8692, 0.8692, 0.8692]], "relaxed_in": "r²SCAN", "starting_structure": "an ordered model of a disordered alloy, made by putting other elements into a structure from the Materials Project or the Crystallography Open Database and relaxing it with the learned potential PET-OMat"}, "ground_state": {"method": "r²SCAN", "program": "our DFT code", "energy_above_hull_meV_per_atom": 12, "magnetic_order": "none"}, "notes_on_the_results": {"notes": ["Charges from +4 to −2 were calculated, in a supercell of 64 atoms whose images lie 11.5 Å apart. There, at one mean-value k-point, away from Γ, VASP relaxed 27 defect structures with PBEsol, and then, with r²SCAN, the best at each charge that the defect held. A relaxation stops, often at its first step in the second functional, once it is predicted to gain under 4 meV more in the first or 8 meV in the second, and that gain is counted. One that runs out of steps may have up to 50 meV left. The size correction (after Kumagai and Oba) uses a static permittivity of 9.6.", "VASP then ran DD-RSH-CAM on five of the defect's structures and on the perfect cell, with the atoms held. Those are the states that were stable in r²SCAN or might become so, and the hybrid hasn't tested any other charge. The valence-band top is the perfect cell's highest level, moved by r²SCAN's step from its k-point to the true top, and the gap of 2.8 eV is DD-RSH-CAM's by our DFT code. DD-RSH-CAM's share of exact exchange falls from 100% at short range to 16% at long range, which is the inverse of the crystal's electronic permittivity, and is half way between at 0.4 Å.", "As the Fermi level rises through the gap, the defect's charge goes from +2 to +1, then 0, then −1, then −2. (+2/+1) lies 0.54 eV above the valence-band top and 2.29 eV below the conduction-band bottom. (+1/0) lies 1.04 eV above the valence-band top and 1.78 eV below the conduction-band bottom. (0/−1) lies 2.31 eV above the valence-band top and 0.52 eV below the conduction-band bottom. (−1/−2) lies 2.34 eV above the valence-band top and 0.48 eV below the conduction-band bottom.", "Counting from the valence-band top, the study from r²SCAN's energies, in HSE06's gap of 2.2 eV, has (+2/+1) at 0.34 eV; (+1/0) at 0.76 eV; (0/−2) at 1.84 eV. That puts (+2/+1) 1.88 eV, (+1/0) 1.46 eV and (0/−2) 0.37 eV below HSE06's conduction-band bottom.", "At a charge of +2, it has 4 Se at 2.51 to 2.62 Å, where Cd had 4 Se at 2.60 Å. At a charge of +1, with one unpaired electron and 87% of the atoms' spin on two Se, it has 4 Se at 2.56 to 3.03 Å, where Cd had 4 Se at 2.60 Å, and lies 0.6 Å off the site. At a charge of 0, it has 3 Se at 2.56 Å, where Cd had 4 Se at 2.60 Å, and lies 0.9 Å off the site. At a charge of −1, with one unpaired electron and 62% of the atoms' spin on one Se, it has 3 Se at 2.49 to 2.99 Å and 1 Zn at 2.99 Å, where Cd had 4 Se at 2.60 Å, and lies 1.2 Å off the site. At a charge of −2, it has 2 Se at 2.45 to 2.82 Å and 2 Zn at 2.53 Å, where Cd had 4 Se at 2.60 Å, and lies 1.6 Å off the site, and one Se atom has moved 1.1 Å away from the defect's site.", "Places off the site weren't searched at a charge of +4, and so small an ion may lie lower at one. Only the nearest neighbours are listed, so longer bonds may be left out.", "The charge −1 is stable by only 0.01 eV, which is within this method's error, so it may not be stable at all."]}, "run_times": {"this_property": ["Our DFT code, r²SCAN DFPT permittivity and Born charges with their ground state (16 atoms, 4×4×4 k-mesh, 4×4×4 k-mesh for the density and further k-points of its own for the field's response): 30 s on 16 vCPUs (AMD EPYC).", "Our DFT code, RPA@r²SCAN dielectric matrix at one q-point with its ground state (16 atoms, 1 k-point, 1,566 empty bands, 150 eV screening cutoff): 35 s on 16 vCPUs (AMD EPYC).", "Our DFT code, DD-RSH-CAM single point (16 atoms, 3×3×3 k-mesh): 33 s on 16 vCPUs (AMD EPYC).", "Our DFT code, r²SCAN single point (16 atoms, 3×3×3 k-mesh): 6 s on 4 vCPUs (AMD EPYC).", "Our DFT code, HSE06 single point (16 atoms, 3×3×3 k-mesh): 28 s on 16 vCPUs (AMD EPYC).", "Our DFT code, r²SCAN single point with band energies (16 atoms, 4×4×4 k-mesh, bands at 4 k-points): 8 s on 4 vCPUs (AMD EPYC).", "Our DFT code, r²SCAN DFPT Γ-point phonons, permittivity and Born charges with their ground state (16 atoms, 4×4×4 k-mesh, 4×4×4 k-mesh for the density and further k-points of its own for the field's response): 78 s on 16 vCPUs (AMD EPYC).", "pydefect, finite-size charge corrections, 29 runs: 2 to 4 s each on 4 vCPUs, summing to 75 s.", "Its runs, timed or not, include those on the perfect crystal, and the semilocal search for the defect's structures."]}}